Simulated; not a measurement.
{"formula": "LiSrB3S6", "space_group": "Cc", "property": "orbital make-up of the electronic states", "method": {"name": "r²SCAN, with Löwdin's projections of the states", "program": "our DFT code", "known_error": "In our tests on 61 crystals, our DFT code and VASP agreed within 0.05 eV on a centre and 1 point on a share nine times in ten, but another choice of orbitals often changes a share by 10 to 60% of itself, and typically moves a centre by 0.1 eV, or by 0.3 for an early metal's d and 0.7 for a metal's p."}, "notes": ["Our DFT code projects the states on free atoms' orbitals, made orthogonal by Löwdin's method, and our own script averages over energy, so counts and shares are approximate.", "A shell's centre is the mean energy of the middle 80% of its filled states, over all its element's atoms, and its marks are the means around their 10% and 90% points. Its count includes its share of the bonds, so a formally empty shell has one too.", "Energies are from the valence-band top, and states are counted down to −17 eV. A shell may have gaps between its marks, so its centre is a mean and needn't be a level. Weight in a distant band can pull a mark far out, and the centre too.", "The shares of the highest filled and the lowest empty state are means over any states that are degenerate with them. Those within 0.3 eV can differ, since a flatter band nearby can outweigh that state.", "The rest of the states lies in shells that aren't named, such as most elements' outer s, or in no orbital, as between the atoms. Most metals' empty p shells aren't projected on, so their neighbours' counts and shares take in part of that weight.", "The empty d shell of Sr is projected on for the shares, and not for the counts.", "The d shell of Sr is wide enough to take in part of the neighbours' states, so its weight in the filled states can be too high.", "The remaining notes are on the crystal's structure and ground state.", "The gap in r²SCAN is typically 20 to 30% too narrow, by our tests."], "values": {"filled_shells": {"B 2p": {"electrons_per_atom": 2.3, "centre_eV": null, "lower_mark_eV": null, "upper_mark_eV": -1.9}, "S 3p": {"electrons_per_atom": 4.6, "centre_eV": -2.18, "lower_mark_eV": -5.9, "upper_mark_eV": -0.4}}, "shares_within_0.3_eV_of_the_valence_band_top_percent": {"S 3p": 93, "Sr 4d": 3, "B 2p": 1, "the rest": 3}, "shares_within_0.3_eV_of_the_conduction_band_bottom_percent": {"B 2p": 59, "S 3p": 23, "Sr 4d": 7, "the rest": 11}, "shares_of_the_highest_filled_state_percent": {"S 3p": 93, "Sr 4d": 3, "B 2p": 1, "the rest": 2}, "shares_of_the_lowest_empty_state_percent": {"B 2p": 57, "S 3p": 22, "Sr 4d": 11, "the rest": 11}}, "structure": {"cell": {"a": 15.004, "b": 8.747, "c": 7.938, "beta": 116.83}, "sites": [["Li", "4a", 0, 0.1065, 0], ["Sr", "4a", 0.1612, 0.3802, 0.4601], ["B", "4a", 0.2007, 0.0387, 0.8903], ["B", "4a", 0.3268, 0.3201, 0.9063], ["B", "4a", 0.4226, 0.0068, 0.9948], ["S", "4a", 0.0296, 0.392, 0.0381], ["S", "4a", 0.0872, 0.0488, 0.3564], ["S", "4a", 0.2043, 0.246, 0.8622], ["S", "4a", 0.3058, 0.0892, 0.4465], ["S", "4a", 0.3235, 0.4839, 0.343], ["S", "4a", 0.4422, 0.212, -0.0025]], "relaxed_in": "r²SCAN", "starting_structure": "a measured one from the Crystallography Open Database"}, "ground_state": {"method": "r²SCAN", "program": "our DFT code", "energy_above_hull_meV_per_atom": 0, "magnetic_order": "none"}, "notes_on_the_results": {"notes": ["Part of B 2p lies far down, among the s bands, which pull its lower mark down to −12.9 eV, and can pull its centre too, which comes out at −5.88 eV, so neither is given as a value."]}, "run_times": {"this_property": ["Our DFT code, r²SCAN single point with density of states, 2 runs (22 atoms, 4×4×4 k-mesh, 8×8×8 k-mesh for the density of states): 66 to 83 s each on 16 vCPUs (AMD EPYC).", "Of these, the runs added for the analysis of the shells (methods run: r²SCAN) used 18 vCPU-minutes.", "Of these, the runs added for the analysis of the band edges (methods run: r²SCAN) used 22 vCPU-minutes.", "A calculation may also rest on runs that weren't added for it."]}}